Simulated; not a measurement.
{"step": "H in the O vacancy + H on a nearby anion → the vacancy + H₂, in a cell of charge +2", "site": "a vacancy of O", "place": "0.8 Å into the amorphous Al₂O₃ from interface 1, the Si face, (0001), of 4H-SiC under Al₂O₃", "stack": "Al₂O₃ on 4H-SiC(0001)", "series": ["the reactions of one O vacancy (at O156, a vacancy of O) in a stack of Al₂O₃ on 4H-SiC(0001), by the reagent"], "model": "The clean cell has 285 atoms and is 11.1 × 11.1 Å in the plane. It repeats 12 Å of 4H-SiC and 12 Å of amorphous Al₂O₃, with no vacuum. The cell is a periodic stack of 12 Å of 4H-SiC(0001), at its own r²SCAN lattice in the plane, and 12 Å of amorphous Al₂O₃, of about 3.1 g/cm³. The channel's two faces have 13 Si–O, 7 C–Al, 6 C–O, 2 C–H and 2 Si–H bonds. The film has just enough oxygen to close every shell. The learned potentials NEP89 and PET-MAD melted the film and cooled it over about 90 ps, with restraints that kept the faces' chosen bonds, the layers and a small dipole, and kept it from crystallising. It was chosen from several such quenches for a clean gap and a weak field in the channel, in r²SCAN. r²SCAN made and undid 12 defects in it, to let it settle, and relaxed its atoms and its period. A real interface has many local structures, and this is only one model. The disorder of so small a cell leaves a built-in field of about 0.9 V/nm in the film, in HSE06, which shifts its levels with depth.", "method": "Plane-wave PAW DFT in our DFT code, with waves that fade out about a cutoff of 510 eV and end at 561, the one k-point (¼, ¼, ¼) and 0.01 eV of Gaussian smearing. A model of springs sketched routes for this step, with its possible partners and the sides from which they meet. A learned potential followed those, and proposed 4 routes. The meta-GGA r²SCAN took a single point at each one's top, and relaxed the ends of the lowest 3, with all atoms free in a fixed lattice. It ran a climbing-image nudged elastic band of five inner images on 1 of them. The screened hybrid HSE06 then relaxed that route's ends and band again. The values in the double range-separated hybrid HISS are single points on HSE06's structures. A charge's periodic images are removed by this study's own solution of Komsa and Pasquarello's model for layered dielectrics. A band edge is the bulk's in the same functional, lined up by the potential in its layer. Every functional's start, top and end were solved with a search for lower electronic states. This is one step at one site of one model, and another mechanism can be lower. The energies have no vibrations, tunnelling or temperature.", "known_errors": "Against 10 measured activation energies of H₂'s reaction with dangling bonds and of the H's loss, with zero-point terms, HSE06 was 0.35 eV off on average (16% of their size). That missed our marks, but beat predicting no change between like cases. The others' mean misses were: HISS 0.36 eV (17%), r²SCAN 0.39 eV (18%). At the Si and Ge of a channel, its barriers counted from H₂ in the gas were on average 0.33 eV too low (21%), and its energies to free an H atom 0.48 eV too high (18%). Some of the measured barriers count from H₂ dissolved in the oxide, which could move that first error by 0.1 eV (6%) either way. Those are all in Si, SiGe, SiC or SiO₂, and no other material's, passivant's or step's energy was checked. In 162 cases drawn at random, a wider search from another seed found a top over 0.1 eV lower in r²SCAN for 11, by up to 1.05 eV (65% of its barrier). In 124 cases, VASP's r²SCAN barrier on the same structures differed by 0.01 eV on average (0.9%).", "conventions": "The reaction energy is the end's less the start's. Each is this route's own local minimum, with the reactants or the products side by side, and their lowest form can lie well under it. Atoms keep their numbers in the clean stack, but for added ones and the site's own H, which follow those, and z runs across the layers. Each near atom is given in one periodic image, so a bond may cross the cell's edge. An IAO charge is an atom's charge in our DFT code's intrinsic atomic orbitals. This thin cell's gap is wider than the bulk's, so it can hold a carrier on atoms that it would leave in a thick layer.", "bonds_in_HSE06": {"broken": ["Si141–H286", "O285–H287"], "formed": ["H286–H287"]}, "barrier_eV": {"HSE06": 0.83, "HISS": 0.92, "r²SCAN": 0.71}, "reverse_barrier_eV": {"HSE06": 0.36, "HISS": 0.47, "r²SCAN": 0.3}, "reaction_energy_eV": {"HSE06": 0.47, "HISS": 0.45, "r²SCAN": 0.41}, "agreement_of_the_functionals": {"spread_of_the_barrier": "0.21 eV, or 25% of HSE06's barrier", "all_give_the_reaction_energy_one_sign": true}, "paths": {"HSE06": {"distance_along_it_angstrom": [0.0, 0.65, 1.2, 1.94, 2.51, 3.19, 3.94], "uncorrected_energy_eV": [0.0, 0.12, 0.85, 0.6, 0.55, 0.59, 0.52], "lengths_angstrom": {"Si141–H286": [1.54, 1.54, 1.79, 2.06, 2.19, 2.06, 2.22], "Al197–H286": [2.41, 2.55, 2.62, 2.35, 2.47, 2.37, 2.52], "O285–H287": [0.98, 0.99, 1.42, 2.16, 2.27, 2.27, 2.79], "H286–H287": [1.91, 1.52, 0.91, 0.76, 0.76, 0.76, 0.77]}}, "r²SCAN": {"distance_along_it_angstrom": [0.0, 0.39, 0.83, 1.28, 1.88, 2.35, 2.95], "uncorrected_energy_eV": [0.0, 0.03, 0.19, 0.73, 0.54, 0.5, 0.46], "lengths_angstrom": {"Si141–H286": [1.55, 1.54, 1.55, 1.79, 2.02, 2.1, 2.23], "Al197–H286": [2.37, 2.46, 2.58, 2.62, 2.39, 2.39, 2.51], "O285–H287": [0.99, 0.99, 1.01, 1.43, 2.03, 2.44, 2.78], "H286–H287": [1.93, 1.75, 1.41, 0.91, 0.76, 0.76, 0.77]}}}, "hydrogen's_vibrations_in_r²SCAN": {"moving_atoms_with_all_others_held": ["H286", "H287"], "harmonic_modes_per_cm": {"start": [724, 810, 853, 1100, 1851, 3325], "top": [318, 578, 854, 1153, 1242, 2054], "end": [297, 411, 502, 625, 748, 3964]}, "note": "The top's unstable mode needs atoms that are held here, so it isn't among these, and the top's zero-point term keeps a mode too many.", "zero_point_energy_to_add_eV": {"barrier": {"H": -0.153, "D": -0.108}, "reverse_barrier": {"H": -0.021, "D": -0.015}, "reaction_energy": {"H": -0.131, "D": -0.093}}}, "rates": {"about": "Estimates as (kT/h) exp(−barrier/kT), with any zero-point term above, and with no entropy or tunnelling. They are for atoms that already lie as at that end, so the supply of a reactant isn't in them. A barrier under 0.15 eV has none, nor has a path with no top between its ends, or an end that is held or that lies over a dip. The isotope ratio is from the harmonic partition functions of the modes above. An error of 0.1 eV is a factor of 18 at 125 °C, and of 6 at 400 °C.", "forward at 125 °C": {"log10_per_second": {"HSE06": 4.3, "HISS": 3.2, "r²SCAN": 5.9}, "spread_in_decades": 2.7, "rate_over_that_with_D_for_every_moving_H": 3.1}, "forward at 400 °C": {"log10_per_second": {"HSE06": 8.1, "HISS": 7.4, "r²SCAN": 9.0}, "spread_in_decades": 1.6, "rate_over_that_with_D_for_every_moving_H": 1.8}, "reverse at 125 °C": {"log10_per_second": {"HSE06": 8.6, "HISS": 7.2, "r²SCAN": 9.4}, "spread_in_decades": 2.2, "rate_over_that_with_D_for_every_moving_H": 1.6}, "reverse at 400 °C": {"log10_per_second": {"HSE06": 10.6, "HISS": 9.8, "r²SCAN": 11.1}, "spread_in_decades": 1.3, "rate_over_that_with_D_for_every_moving_H": 1.4}}, "electrons_in_HSE06": {"gap of 4H-SiC, eV": 3.13, "start": {"iao_charges": {"H286": -0.21, "H287": 0.42, "Si141": 1.0, "Al197": 1.32, "O285": -0.74}}, "top": {"iao_charges": {"H286": -0.16, "H287": 0.25, "Si141": 1.13, "Al197": 1.34, "O285": -0.81}, "localised orbitals over the valence edge of 4H-SiC": [{"eV": 2.7, "spin": "both", "filling": 0.0, "largest_shares": {"Si141": 0.18, "H287": 0.1, "H286": 0.1, "O285": 0.06}}]}, "end": {"iao_charges": {"H286": -0.04, "H287": 0.14, "Si141": 1.19, "Al197": 1.33, "O285": -0.9}, "localised orbitals over the valence edge of 4H-SiC": [{"eV": 2.7, "spin": "both", "filling": 0.0, "largest_shares": {"Si141": 0.23, "H286": 0.08, "H287": 0.05, "C125": 0.05}}]}}, "ends_in_HSE06": {"start": [{"atom": "H286", "bonds_angstrom": {"Si141": 1.542}}, {"atom": "H287", "bonds_angstrom": {"O285": 0.982}}, {"atom": "Si141", "bonds_angstrom": {"H286": 1.542, "C132": 1.851, "C129": 1.859, "C125": 1.863}, "bond_angles_degrees": [104.0, 105.3, 110.3, 110.3, 112.6, 113.8]}, {"atom": "Al197", "bonds_angstrom": {"O159": 1.743, "O238": 1.81, "O152": 1.824, "O211": 1.889}, "bond_angles_degrees": [86.9, 90.4, 108.0, 111.9, 112.5, 132.8]}, {"atom": "O285", "bonds_angstrom": {"H287": 0.982, "Al243": 1.814, "Al248": 2.127, "Al264": 2.132}, "bond_angles_degrees": [85.0, 97.8, 103.8, 106.9, 112.7, 143.5]}], "end": [{"atom": "H286", "bonds_angstrom": {"H287": 0.767}}, {"atom": "H287", "bonds_angstrom": {"H286": 0.767}}, {"atom": "Si141", "bonds_angstrom": {"C129": 1.8, "C132": 1.8, "C125": 1.813}, "bond_angles_degrees": [116.9, 119.6, 120.6]}, {"atom": "Al197", "bonds_angstrom": {"O159": 1.733, "O238": 1.79, "O152": 1.806, "O211": 1.875}, "bond_angles_degrees": [88.2, 94.1, 110.7, 112.7, 113.2, 129.5]}, {"atom": "O285", "bonds_angstrom": {"Al243": 1.74, "Al264": 1.854, "Al248": 1.875}, "bond_angles_degrees": [103.7, 117.4, 138.7]}]}, "near_atoms_in_HSE06_angstrom": {"start": {"H287": [0.62, -0.2, 0.5], "H286": [-0.76, -0.08, -0.81], "O285": [0.73, 0.46, 1.22], "Al248": [-0.22, 2.25, 0.57], "O160": [1.3, 2.02, -0.62], "O165": [2.33, -0.68, -0.67], "Al243": [-0.11, -0.3, 2.63], "Si141": [-0.66, -0.09, -2.35], "Al264": [2.64, 0.82, 0.35], "O211": [-1.61, -0.96, 1.85], "Al197": [-2.75, -0.74, 0.36], "O278": [-1.9, 1.71, 1.45], "C129": [1.04, 0.42, -2.9], "O162": [0.22, -3.15, -0.6], "O157": [-1.49, 2.86, -0.61], "O152": [-3.36, 0.73, -0.54], "O205": [1.94, -2.48, 1.43], "C132": [-1.09, -1.82, -2.86], "O159": [-2.85, -2.2, -0.6], "C125": [-1.92, 1.18, -2.89], "Si147": [0.2, -3.05, -2.21], "O202": [0.7, 3.45, 1.45], "O187": [-0.69, 1.07, 3.64], "Si137": [-3.6, 0.67, -2.24], "Al281": [-2.9, -1.83, 2.9], "O238": [-4.09, -1.34, 1.42], "Si114": [1.05, 0.42, -4.79], "Si117": [-1.08, -1.81, -4.76], "Si110": [-1.93, 1.16, -4.78], "C96": [-0.66, -0.08, -5.4]}, "top, those over 0.1 Å from the start": {"H287": [0.0, 0.0, 0.0], "H286": [-0.54, -0.17, -0.72], "O285": [0.62, 0.56, 1.15], "Si141": [-0.6, -0.09, -2.5], "Al264": [2.43, 0.76, 0.45]}, "end, those over 0.1 Å from the start": {"H287": [-0.41, -1.02, -0.52], "H286": [-0.52, -0.26, -0.51], "O285": [0.73, 0.7, 1.36], "Al248": [-0.16, 2.2, 0.67], "Si141": [-0.61, -0.1, -2.72], "Al264": [2.38, 0.75, 0.52], "O159": [-2.76, -2.16, -0.62]}}, "other_routes_in_r²SCAN": ["Its start relaxed to quite another structure."], "run_times": ["r²SCAN relaxation in our DFT code (285 atoms): 49 s on 16 vCPUs (AMD EPYC).", "r²SCAN single point with a search for lower states in our DFT code, 4 runs (285 to 286 atoms): 80 to 296 s each on 16 vCPUs (AMD EPYC, Intel Xeon).", "sketches of the reaction's routes from a model of springs: 5 s on 2 vCPUs (AMD EPYC).", "searches for saddles and their ends with a learned potential, and not DFT (286 atoms): 26 s on one shared H100.", "r²SCAN single point in our DFT code, 4 runs (286 atoms): 65 to 127 s each on 16 vCPUs (Intel Xeon).", "r²SCAN relaxation of a reaction's end in our DFT code, 6 runs (286 atoms): 52 to 233 s each on 16 vCPUs (AMD EPYC, Intel Xeon, Intel Xeon 6975P-C).", "r²SCAN elastic band in our DFT code (286 atoms): 688 s on 16 vCPUs (AMD EPYC).", "HSE06 relaxation in our DFT code (285 atoms): 221 s on 16 vCPUs (AMD EPYC).", "HSE06 single point with a search for lower states in our DFT code (285 atoms): 33 s on one H200.", "HSE06 relaxation of a reaction's end in our DFT code, 2 runs (286 atoms): 185 to 319 s each on 16 vCPUs (AMD EPYC, Intel Xeon).", "HSE06 elastic band in our DFT code (286 atoms): 2,775 s on 32 vCPUs (Intel Xeon).", "HSE06 single point with a search for lower states in our DFT code, 3 runs (286 atoms): 410 to 1,259 s each on 32 vCPUs (AMD EPYC, Intel Xeon).", "HISS single point with a search for lower states in our DFT code, 3 runs (286 atoms): 478 to 716 s each on 32 vCPUs (AMD EPYC, Intel Xeon).", "HISS single point with a search for lower states in our DFT code (285 atoms): 75 s on one H200.", "r²SCAN displacements of hydrogen in our DFT code, 3 runs (286 atoms): 224 to 620 s each on 16 vCPUs (AMD EPYC, AMD EPYC 9755, Intel Xeon)."]}